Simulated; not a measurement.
{"formula": "LaAl2CmO6", "space_group": "Imm2", "property": "refractive index and optical absorption", "method": {"name": "r²SCAN by independent particles, moved to HSE06's gap, without excitons, local fields, phonons or spin–orbit coupling", "program": "dft", "known_error": "We have no test on magnets, and in our tests on 54 other crystals with direct gaps over 1.2 eV, it missed the refractive index measured below the gap by 3% on average."}, "notes": ["Spin–orbit coupling, which is left out, narrows the band gap by an estimated 0.36 eV, and may move the onsets by as much.", "The onsets share the error of HSE06's gap. We have no test on such magnets, and in our tests on four magnetic dioxides of actinides HSE06 missed the measured gap by 0.3 eV on average.", "The remaining notes are on the crystal's structure and ground state.", "Nearly all the compounds of Cm from which the hull is built are copies of like elements' compounds, so a missing competing phase is likelier than usual.", "The gap in r²SCAN is typically 20 to 30% too narrow, by our tests.", "With spin–orbit coupling a gap in r²SCAN is usually too narrow, so it needn't be nearer the real one than the gap without.", "r²SCAN can choose the wrong magnetic order, or give one to a crystal that really has none."], "caution": "The crystal's structure or ground state is in some doubt; see the notes after the results.", "values": {"refractive_index_at_long_wavelengths": 2.04, "electronic_permittivity": 4.15, "refractive_index_at_589_nm": 2.07, "refractive_index_at_589_nm_by_polarisation": {"along a": 2.07, "along b": 2.05, "along c": 2.08}, "birefringence_at_long_wavelengths": 0.027, "birefringence_at_589_nm": 0.028, "abbe_number": 47, "onset_of_direct_absorption_at_1_per_μm_eV": 5.21, "onset_above_band_gap_eV": 0.36, "onset_of_direct_absorption_at_10_per_μm_eV": 5.85, "direct_absorption_at_589_nm_per_μm": 0, "efficiency_of_an_ideal_solar_cell_0.5_μm_thick_by_direct_absorption_percent": 0.0}, "structure": {"cell": {"a": 5.328, "b": 7.532, "c": 5.359}, "sites": [["La", "2a", 0, 0, 0], ["Al", "4d", 0, 0.2499, 0.4991], ["Cm", "2b", 0, 0.5, 0.9923], ["O", "2a", 0, 0, 0.549], ["O", "2b", 0, 0.5, 0.4383], ["O", "8e", 0.2459, 0.2793, 0.754]], "relaxed_in": "r²SCAN", "starting_structure": "a guess, made by putting other elements into another crystal's structure, with its cell estimated from like compounds, by learned potentials and a fit to DFT's volumes"}, "ground_state": {"method": "r²SCAN", "program": "dft", "energy_above_hull_meV_per_atom": 5, "magnetic_order": "ferromagnetic", "kind_of_order_is_decided_in_this_method": false}, "notes_on_the_results": {"notes": ["Every transition is moved up by 1.14 eV, which makes the least direct gap 4.85 eV, as in HSE06. That is also its band gap.", "The transition across r²SCAN's least direct gap, at Γ, is forbidden or nearly so: its Kane energy 2|p|²/m is under 0.01 eV. The first transition at that point whose mean Kane energy is 1 eV or more lies 0.25 eV higher.", "Direct absorption that is under 1 per μm, but can still matter in a thick piece, begins at the least direct gap of 4.85 eV.", "Some polarisation reaches 1 per μm at 5.13 eV, and at 5.63 eV all of them do, a spread of 0.50 eV. By axis, it is first reached at 5.13 eV along a, 5.63 eV along b and 5.22 eV along c.", "Up to 12 eV, the mean ε₂, smoothed by 0.1 eV, has a peak of 6.0 at 10.6 eV.", "In a magnet one shift for all transitions is crude, and those within an ion's own shell, which colour many such crystals, are missing. If p, d or f levels of Cm form a band edge, spin–orbit coupling mixes them, which can brighten a weak or forbidden transition, though not one that parity forbids, and can shrink the spread between polarisations. r²SCAN misplaces the f levels of La and Cm, so the transitions from or to them are unreliable.", "The remaining notes are on the crystal's structure and ground state.", "The magnetic order is undecided, since the lowest states are too close to rank with confidence.", "The gap depends on the order: in r²SCAN and on the same k-points, another state, with opposed spins and no net moment, has a gap that is 0.46 eV wider."]}, "run_times": {"this_property": ["HSE06 single point with band energies (10 atoms, 48 k-points, bands at 4 k-points, spin-polarised): 74 s on 16 vCPUs (Intel Xeon).", "r²SCAN single point with independent-particle optics, 2 runs (10 atoms, 384 k-points, spin-polarised): 2.0 min (1 k-point for the optics, 41 empty bands) and 12 min (51 empty bands, k·p interpolation between the k-points) on 4 vCPUs (Intel Xeon).", "Together these used 74 vCPU-minutes."]}}